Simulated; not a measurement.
{"formula": "La7Ga3", "space_group": "P6_3mc", "property": "altermagnetism and spin splitting", "method": {"name": "r²SCAN", "program": "dft", "known_error": "Its classing of a given order agreed with a second analysis for all 137 antiferromagnets in our tests, and r²SCAN overstated the largest splitting by 40% in the one metal that we set against photoemission (Yang et al., arXiv:2405.12575)."}, "caution": "The crystal's structure or ground state is in some doubt; see the notes after the results.", "values": {"is_altermagnet": true, "largest_spin_moment_within_a_sphere_μB": 0.28, "wave_type": "g", "mean_splitting_in_the_top_1_eV_of_filled_states_eV": 0.013, "mean_splitting_in_the_bottom_1_eV_of_empty_states_eV": 0.013, "largest_splitting_in_those_filled_states_eV": 0.104, "largest_spin_polarisation_of_a_current_percent": 0, "is_clearly_below_other_sorts_of_order": null, "best_other_order_less_best_altermagnet_meV_per_magnetic_atom": 15}, "structure": {"cell": {"a": 10.763, "c": 6.546}, "sites": [["La", "2b", "1/3", "2/3", 0], ["La", "6c", 0.1258, 0.8742, 0.209], ["La", "6c", 0.4611, 0.5389, 0.4554], ["Ga", "6c", 0.189, 0.811, 0.7503]], "relaxed_in": "r²SCAN", "starting_structure": "a calculated one from the Alexandria database"}, "ground_state": {"method": "r²SCAN", "program": "dft", "energy_above_hull_meV_per_atom": 31, "magnetic_order": "antiferromagnetic"}, "notes_on_the_results": {"notes": ["In the calculated order, spins are opposed in all of the La3–La3 pairs at 3.58 Å and in none of the La1–La3 pairs at 3.82 Å. An element's sites are numbered as they come in the structure. The real crystal's pattern can be another.", "It is an altermagnet, of g-wave type. No translation or inversion takes one spin's atoms to the other's, but a sixfold screw rotation does. So the two spins' bands are split, with a sign that changes across four surfaces through Γ. Of the orders that were searched, the best that isn't an altermagnet lies 15 meV per magnetic atom higher. That compares the best order of each sort on the structure and k-points of the search's rougher runs, and so leaves out what each gains by relaxing. An order that alternates from cell to cell is no altermagnet. For each of the 3 distinct ways to double the cell, the one that is most like this order was also run, with no atom moved from this order's own relaxed structure. The lowest of those, which alternates across the (100) planes, lies 16 meV per magnetic atom higher. The energy that is given for the best other order counts the lowest of the doubled cells too.", "The splittings leave out spin–orbit coupling, and are between each band and the same band of the other spin at its k-point. A mean splitting is over a mesh of 251 k-points that is skewed to keep off the planes where symmetry allows no splitting. The largest splitting found in the top 1 eV of the filled states is 0.10 eV, between −0.40 and −0.30 eV from the Fermi level, at a point near k = (0.17, 0, 0.2). Bands are paired in order of energy, which understates a splitting where they cross. By its symmetry, a current is unpolarised in every direction. Here k is in the reciprocal axes of the conventional cell.", "The remaining notes are on the crystal's structure and ground state.", "Only some starts reach its moments, and DFT often gives such a metal moments that the real one lacks, so this one's may not be real."]}, "run_times": {"this_property": ["r²SCAN single point with band energies (20 atoms, 200 k-points, bands at 125 k-points, spin-polarised): 2.7 min on 16 vCPUs (AMD EPYC).", "r²SCAN single point, 4 runs (spin-polarised): from 37 s (20 atoms, 96 k-points) to 19 min (40 atoms, 48 k-points) on 16 vCPUs, summing to 36 min.", "Together these used 10 vCPU-hours."]}}